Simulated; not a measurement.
{"material": "amorphous B₅₄N₄₆ at 2.716 g/cm³", "nominal_atomic_percent": {"B": 54.0, "N": 46.0}, "how_its_cells_were_made": "Learned potentials (NEPs) cooled 6 melts of about 100 atoms (starting temperature 4500 to 5200 K) at 39 to 180 K/ps, at the stated density. Of several coolings of each, the amorphous one of lowest energy was annealed by the learned potential PET-MAD. The amorphous ones were 4 from NEP89. VASP, in r²SCAN+rVV10 without spin, then relaxed each glass's atoms at 0 K. Springs hindered gas molecules from forming while it was hot. The density is an input. So fast a quench leaves far more dangling bonds than a real film has, and the composition may really crystallise or unmix.", "cell": "Number 2 of 4. One cell's values scatter about the glass's.", "atoms_in_the_cell": {"B": 54, "N": 46}, "structure": {"method": "A learned potential's quench, last relaxed in r²SCAN+rVV10 by our DFT code.", "cubic_cell_side_angstrom": 9.089, "positions_angstrom": {"B": [[7.15, 7.59, 0.48], [0.98, 4.72, 7.12], [1.1, 3.9, 0.19], [6.04, 8.13, 3.68], [4.15, 7.25, 7.86], [7.73, 5.06, 0.56], [0.44, 1.28, 6.26], [4.24, 0.95, 5.42], [5.28, 5.92, 0.65], [0.94, 3.31, 5.88], [2.35, 8.27, 0.33], [8.66, 6.86, 6.87], [4.94, 1.95, 1.5], [7.59, 4.44, 7.37], [7.52, 2.92, 1.7], [2.77, 7.39, 2.4], [7.81, 2.8, 4.3], [3.03, 4.64, 2.25], [4.15, 2.44, 7.1], [1.59, 1.46, 0.31], [2.78, 1.52, 5.64], [2.32, 6.18, 5.5], [6.26, 6.79, 6.36], [0.1, 4.83, 5.32], [4.86, 8.47, 1.1], [0.33, 6.14, 0.61], [1.3, 2.0, 4.17], [3.83, 8.23, 4.97], [6.83, 0.86, 0.42], [7.67, 7.64, 3.26], [0.84, 8.97, 2.98], [0.05, 8.89, 8.44], [7.88, 5.07, 3.09], [7.51, 0.82, 3.21], [4.33, 5.98, 3.74], [5.67, 4.69, 1.84], [1.8, 6.89, 7.92], [4.53, 5.18, 6.12], [5.22, 9.06, 6.42], [5.31, 1.58, 4.24], [1.56, 3.26, 7.62], [3.45, 3.18, 0.35], [4.05, 3.6, 3.22], [3.54, 4.94, 7.48], [6.29, 4.38, 4.67], [8.36, 2.24, 8.15], [3.2, 3.88, 4.53], [2.07, 8.45, 6.63], [7.52, 9.04, 6.83], [0.66, 6.62, 3.63], [6.01, 3.3, 8.72], [6.52, 2.31, 6.45], [2.83, 5.72, 0.48], [2.95, 1.54, 2.34]], "N": [[7.21, 4.42, 1.87], [5.96, 5.4, 5.84], [6.75, 4.64, 8.55], [0.65, 7.69, 7.41], [4.77, 7.48, 4.07], [6.34, 2.77, 4.91], [8.02, 4.33, 4.33], [7.81, 3.05, 7.01], [1.49, 7.68, 2.97], [2.91, 8.02, 7.95], [7.52, 7.57, 6.46], [5.49, 0.7, 0.97], [1.04, 5.86, 4.74], [3.27, 6.01, 2.55], [1.68, 1.16, 3.11], [0.13, 4.75, 0.67], [5.16, 7.6, 6.94], [2.81, 1.92, 0.95], [7.3, 2.27, 0.29], [1.76, 0.76, 6.27], [4.06, 5.92, 8.73], [6.43, 0.72, 6.54], [2.2, 2.91, 5.03], [8.7, 5.37, 6.85], [5.72, 7.34, 0.79], [8.36, 6.42, 3.14], [8.05, 6.53, 0.47], [7.68, 8.84, 0.1], [6.22, 0.48, 3.73], [3.4, 8.35, 1.46], [5.44, 2.74, 7.42], [2.16, 5.67, 7.03], [8.5, 8.89, 3.19], [7.77, 2.22, 2.87], [5.29, 4.74, 3.36], [4.33, 2.09, 2.87], [1.2, 0.13, 0.26], [3.14, 3.34, 7.82], [0.06, 2.12, 5.05], [8.67, 0.81, 7.37], [4.99, 3.25, 0.79], [1.7, 6.66, 0.35], [2.68, 7.65, 5.53], [2.52, 4.32, 0.85], [0.78, 2.52, 8.75], [3.54, 5.31, 4.98]]}}, "density": {"method": "It's an input.", "g_per_cm3": 2.72}, "pressure": {"method": "The static pressure at that density, in r²SCAN+rVV10 by our DFT code.", "known_error": "It was within 1.5 GPa of VASP's in 19 films. It depends on the quench, and isn't a prediction of a deposited film's stress.", "gpa": -3.2}, "thermal_conductivity": {"method": "Calculated by the harmonic theory of Allen and Feldman, in r²SCAN+rVV10 without spin, by our plane-wave PAW DFT code. That relaxed the cell's atoms again at its volume, to 0.003 eV/Å, and found its force constants by perturbation theory, at 500 eV and the k-point (¼, ¼, ¼). They were interpolated to 4×4×4 wavevectors, with the long-ranged forces of the Born charges. A mode's diffusivity sums its couplings to the others by the heat flux, and we gave that sum's delta function a Gaussian's standard deviation of 2.4 meV, which is four spacings of the lower half of the modes. The modes have Bose–Einstein statistics, and the structure is frozen at every temperature. Anharmonicity, the long free paths of sound waves, any electrons' heat and a film's interfaces are left out.", "known_error": "It failed its check, and can read far too low. For 17 films of silicon nitride, silicon and carbon at room temperature, it gave a median 0.7 of the measured value, and 0.4 to 1.0 for eight in ten. It told them apart no better than one constant does. Hydrogenated silicon came out at a third of the measured value, and a bulk diamond-like carbon at under a tenth. Three carbon films read 0.8 to 1.5 at room temperature, and 0.4 to 0.9 at 100 K.", "cautions": ["Some of these results are doubtful; see the notes after them."], "at_300_k_w_per_m_k": 1.88, "along_x_y_and_z_at_300_k_w_per_m_k": [2.11, 2.22, 1.29], "by_temperature_w_per_m_k": {"100 K": 0.445, "150 K": 0.835, "200 K": 1.23, "250 K": 1.58, "300 K": 1.88, "400 K": 2.32, "500 K": 2.61, "600 K": 2.8}, "notes_on_the_results": {"cautions": ["In this cell, halving or doubling the Gaussian changes the value at 100 K by 28%."]}}, "dielectric_response": {"method": "Perturbation theory in r²SCAN+rVV10 by our DFT code, on a shifted 2×2×2 mesh, with the ions' part from the harmonic modes at Γ. One soft mode can dominate that part in a cell.", "known_error": "These weren't checked against measurements, and defect levels in a quenched cell's gap can inflate them. In 16 cells the electronic constant was a median 7% above that of a method in VASP, and the static one 11%.", "electronic_dielectric_constant": 5.14, "static_dielectric_constant": 9.23, "mean_born_charges_e": {"B": 1.88, "N": -2.21}}, "notes_on_the_results": {"remarks": ["2 of the 6 melts ended with crystallites or stacked layers, and are left out."]}, "run_times": ["r²SCAN+rVV10 relaxation, perturbation theory with a field and Allen–Feldman sums in our DFT code (100 atoms): 366 s on 16 vCPUs (AMD EPYC)."]}